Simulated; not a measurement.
{"property": "hyperfine couplings of a paramagnetic defect, as ESR and ENDOR would see them", "host": "zinc-blende InP", "formula": "InP", "defect": "In on a site of P", "symbol": "In_P", "charge": 3, "spin_S": "1/2", "method": "Every coupling is calculated by DFT, and not measured, in the plane-wave PAW program VASP 6.6.1 (a patched build), with the tensors as in Szász, Hornos, Marsman and Gali (Phys. Rev. B 88, 075202). Each is under its method's name: the screened hybrid HSE06; DD-PBE0, an unscreened hybrid with a share of 1/ε∞ = 0.103 of exact exchange (with ε∞ from r²SCAN in our DFT code); the meta-GGA r²SCAN; or the GGA PBEsol. With less exact exchange a trapped carrier tends to spread further. The cell has 216 sites, on r²SCAN's lattice from our DFT code, with one mean-value k-point, a cutoff of 280 eV and the PAW files In and P_GW. The starting structure and the spin came from an earlier search over sites, shapes and spins, in r²SCAN and HSE06 in our DFT code. HSE06 relaxed it at that spin, aiming at forces under 0.05 eV/Å. Each method was then made self-consistent at that one structure and spin, from HSE06's orbitals. To show the one k-point's error, which is probably smaller in the hybrids, PBEsol was also run on a 2×2×2 Monkhorst–Pack mesh. It leaves out the frozen core's polarisation at In and P. No quadrupole coupling is given for In, as the field gradient there depends too much on the PAW file or on spin–orbit coupling. The calculation is scalar-relativistic, with no spin–orbit coupling, and so has no g shift and no orbital term. It has no vibrations either. Nuclear spins, moments and abundances are from EasySpin's table, after Stone (IAEA INDC(NDS)-0658 and 0650).", "lab_check": "For nuclei other than transition-metal guests' own, the method passed its check against 73 measured couplings of 45 centres: HSE06's median error in a coupling's size was 7%, with 65 within 30%. DD-PBE0's was 7%, r²SCAN's 10% and PBEsol's 19%. HSE06's median error in 16 measured quadrupole couplings' sizes was 8%, and 58 of 71 centres had the point group of their source's model. Signs weren't checked, and many of the measured values were read from abstracts or from others' tables. Another 8 measured centres have no finished calculation.", "known_error": "In tests in HSE06 on a few centres, the largest coupling of the atom with the most spin changed by up to 7% in a cell twice as large (5 centres, in SiC, AlN, Si₃N₄ and HfO₂), by up to 3% with a higher cutoff and finer grids (9 centres), and by under 1% when relaxed further (10). In the first two of those tests, weaker couplings changed by up to 11% and 6%. All of those were at the Γ point. For five more centres in smaller cells of InGaZnO₄, In₂O₃ and ZnO, three of them at a mean-value point, the higher cutoff and finer grids changed none by over 4%. In narrower gaps the spin reaches further, and the errors are larger: for Se⁺ in Si, in PBEsol, 512 sites on a mesh changed the nearest Si's coupling by about 20%, and a weaker one by over a factor of two. Each PAW file was tested on a few small radicals or free ions, against all-electron X2C in PySCF in the same functional, with the coupling's operator by our own code. Each isotope below has VASP's error in a for the worst test with s-like spin, and for the worst with pure p or d spin, whose a comes from polarisation alone, where there was such a test. Those errors are percentages of the all-electron HSE06 value, and a positive one lies on the side away from zero. With p or d spin, much of r²SCAN's and PBEsol's difference from HSE06 in a is this error in the core's treatment, so b and the atoms' spins compare the functionals more fairly. The field gradients weren't tested in that way. Quadrupole couplings of B, Zn, Ga, Ge and In may be somewhat off. Searching 47 defects again, with three times the random moves, found a state that was over 0.1 eV lower at 5 of their 154 stable charges (3%), all in oxides.", "definitions": "Couplings are for H = S·A·I, with the state's whole spin S, and include the sign of the isotope's magnetic moment. The isotropic part a is the contact term. The axial part b is half of the dipolar principal value of largest size, so an axial tensor has a + 2b along its axis and a − b across it. At g = 2, 28.0 MHz splits a line by 1 mT. Vzz is the electric field gradient's principal value of largest size, and η is |Vxx − Vyy|/|Vzz|. In the methods other than HSE06, b and Vzz are from the principal values whose axes lie nearest to HSE06's. An atom's spin is the net spin, in electrons, of all the space that is nearer to it than to any other atom, so a vacancy's is shared among its neighbours. The parts by angular momentum are those within its PAW sphere, which misses much of a diffuse orbital and can take in some of a neighbour's. Places are in Å from the defect's middle. They and the axes are in the Cartesian frame of the primitive cell below. A small v is a vacancy.", "notes": ["In the search this charge was never the lowest, at any Fermi level in the gap, so it would be seen only out of equilibrium, as after light or irradiation."], "structure_in_HSE06": {"in_words": "One In lies between the sites, with 3 In at 2.87 to 3.06 Å and 3 P at 3.00 to 3.31 Å. A 4-fold site of P is empty, 1.32 Å from the In. A host's atom between the sites, with an empty site beside it, has sometimes just swung aside, with its bonds whole.", "atoms_as_element_x_y_z_spin": ["In -0.34 0.40 -0.40 0.27", "In -1.29 -2.14 -1.34 0.15", "In -1.29 1.34 2.14 0.15", "P 0.29 2.48 -2.48 -0.01", "In 2.35 1.42 -1.42 0.00", "In 2.12 -2.18 2.18 0.00", "P -2.68 2.59 0.39 0.08", "P -2.69 -0.39 -2.59 0.08"]}, "spin_on_all_atoms_by_element": {"HSE06": {"In": 0.64, "P": 0.36}, "DD-PBE0": {"In": 0.62, "P": 0.38}, "r²SCAN": {"In": 0.61, "P": 0.39}, "PBEsol": {"In": 0.6, "P": 0.41}, "PBEsol on the mesh": {"In": 0.61, "P": 0.39}}, "isotopes": {"¹¹⁵In": {"I": "9/2", "γ/2π_MHz/T": 9.386, "Q_barn": 0.77, "natural_abundance_percent": 95.71, "tests_on_radicals": {"with s-like spin": {"all_electron_a_in_HSE06_MHz": 3007, "VASP's_error_percent": {"HSE06": -1, "r²SCAN": 1, "PBEsol": 4}}, "with pure p spin": {"all_electron_a_in_HSE06_MHz": -489, "VASP's_error_percent": {"HSE06": 8, "r²SCAN": 53, "PBEsol": 2}}, "VASP's_error_in_b_in_HSE06_percent": 2}}, "³¹P": {"I": "1/2", "γ/2π_MHz/T": 17.251, "natural_abundance_percent": 100.0, "tests_on_radicals": {"with s-like spin": {"all_electron_a_in_HSE06_MHz": 1159, "VASP's_error_percent": {"HSE06": 2, "r²SCAN": -4, "PBEsol": 3}}, "with pure p spin": {"all_electron_a_in_HSE06_MHz": 131, "VASP's_error_percent": {"HSE06": 14, "r²SCAN": -21, "PBEsol": 31}}, "VASP's_error_in_b_in_HSE06_percent": -1}}}, "about_the_shells": "No symmetry was imposed on the runs. The approximate point group has those of the crystal's operations that keep the nearby atoms within 0.07 Å (0.2 Å in a flexible network, if its bonds match), and the main spins and their couplings within 15%, in HSE06 or on a mesh if one was run. Spins and tensors are averaged over it, since the supercell and its k-point often have less symmetry than the defect. Where they split like nuclei by more than that, the group found is too low. A shell is the nuclei of one element that lie about as far from the defect's middle and whose principal values match within about 5% of the largest, by symmetry or by chance. Its values are their mean, and its place, neighbours and axis are those of one of them. Only the defect's own atoms, those with the most spin and the most strongly coupled are given, and none that lies nearly as close to the defect's image in the next cell. The values are for one frozen structure, whose spin can be gathered on fewer atoms than ESR finds. A real centre that hops or tunnels between like distortions shows their average, and one on another of the host's sites may differ.", "approximate_point_group": "Cs", "shells": [{"nucleus": "¹¹⁵In", "count": 1, "role": "the defect's own and the one with the most spin in HSE06", "place_Å": "-0.34 0.40 -0.40", "neighbours": "3 In at 2.87 to 3.06 Å and 2 P at 3.00 to 3.30 Å", "spin_on_each_atom": {"HSE06": 0.273, "DD-PBE0": 0.259, "r²SCAN": 0.257, "PBEsol": 0.24, "PBEsol on the mesh": 0.24}, "spin_in_its_sphere_in_HSE06": {"s": -0.006, "p": 0.25, "d": 0.01}, "isotropic_a_MHz": {"HSE06": -452, "DD-PBE0": -360, "r²SCAN": -485, "PBEsol": -212, "PBEsol on the mesh": -212}, "axial_b_MHz": {"HSE06": 145, "DD-PBE0": 136, "r²SCAN": 145, "PBEsol": 123, "PBEsol on the mesh": 122}, "principal_values_in_HSE06_MHz": [-612, -582, -162], "axis_of_b_in_HSE06": "0.00 0.71 0.71"}, {"nucleus": "¹¹⁵In", "count": 2, "place_Å": "-1.29 1.34 2.14", "from_the_nearest_atom_with_the_most_spin_Å": 2.87, "neighbours": "3 P at 2.49 to 2.56 Å and 1 In at 2.87 Å", "spin_on_each_atom": {"HSE06": 0.145, "DD-PBE0": 0.138, "r²SCAN": 0.139, "PBEsol": 0.128, "PBEsol on the mesh": 0.13}, "spin_in_its_sphere_in_HSE06": {"s": 0.011, "p": 0.114, "d": 0.016}, "isotropic_a_MHz": {"HSE06": 168, "DD-PBE0": 183, "r²SCAN": 166, "PBEsol": 216, "PBEsol on the mesh": 226}, "axial_b_MHz": {"HSE06": 68.8, "DD-PBE0": 65.4, "r²SCAN": 68.6, "PBEsol": 59.8, "PBEsol on the mesh": 60.2}, "principal_values_in_HSE06_MHz": [306, 101, 97.8], "axis_of_b_in_HSE06": "-0.57 0.53 0.63"}, {"nucleus": "³¹P", "count": 2, "place_Å": "-2.69 -0.39 -2.59", "from_the_nearest_atom_with_the_most_spin_Å": 3.31, "neighbours": "4 In at 2.56 to 2.60 Å", "spin_on_each_atom": {"HSE06": 0.079, "DD-PBE0": 0.075, "r²SCAN": 0.078, "PBEsol": 0.07, "PBEsol on the mesh": 0.071}, "spin_in_its_sphere_in_HSE06": {"s": 0.006, "p": 0.04, "d": 0.001}, "isotropic_a_MHz": {"HSE06": 113, "DD-PBE0": 108, "r²SCAN": 127, "PBEsol": 110, "PBEsol on the mesh": 111}, "axial_b_MHz": {"HSE06": 26.2, "DD-PBE0": 24.9, "r²SCAN": 25.6, "PBEsol": 22.6, "PBEsol on the mesh": 22.8}, "principal_values_in_HSE06_MHz": [165, 87.6, 85.7], "axis_of_b_in_HSE06": "0.73 -0.15 0.67"}, {"nucleus": "¹¹⁵In", "count": 2, "place_Å": "-4.17 4.09 1.92", "from_the_nearest_atom_with_the_most_spin_Å": 5.8, "neighbours": "4 P at 2.54 to 2.61 Å", "spin_on_each_atom": {"HSE06": 0.018, "DD-PBE0": 0.018, "r²SCAN": 0.017, "PBEsol": 0.018, "PBEsol on the mesh": 0.018}, "spin_in_its_sphere_in_HSE06": {"s": 0.003, "p": 0.014, "d": 0.004}, "isotropic_a_MHz": {"HSE06": 55.5, "DD-PBE0": 59.9, "r²SCAN": 57.9, "PBEsol": 69.2, "PBEsol on the mesh": 74.8}, "axial_b_MHz": {"HSE06": 9.35, "DD-PBE0": 9.05, "r²SCAN": 9.26, "PBEsol": 8.68, "PBEsol on the mesh": 8.53}, "principal_values_in_HSE06_MHz": [74.2, 46.7, 45.5], "axis_of_b_in_HSE06": "-0.49 0.54 0.68"}, {"nucleus": "³¹P", "count": 2, "place_Å": "0.39 2.64 3.44", "from_the_nearest_atom_with_the_most_spin_Å": 4.51, "neighbours": "4 In at 2.49 to 2.57 Å", "spin_on_each_atom": {"HSE06": 0.046, "DD-PBE0": 0.048, "r²SCAN": 0.05, "PBEsol": 0.049, "PBEsol on the mesh": 0.046}, "spin_in_its_sphere_in_HSE06": {"s": 0.002, "p": 0.024, "d": 0.001}, "isotropic_a_MHz": {"HSE06": 32.6, "DD-PBE0": 30.6, "r²SCAN": 44.4, "PBEsol": 32.9, "PBEsol on the mesh": 36.9}, "axial_b_MHz": {"HSE06": 16.6, "DD-PBE0": 17.2, "r²SCAN": 18.0, "PBEsol": 17.3, "PBEsol on the mesh": 15.8}, "principal_values_in_HSE06_MHz": [65.7, 16.8, 15.2], "axis_of_b_in_HSE06": "0.14 0.66 0.74"}, {"nucleus": "³¹P", "count": 2, "place_Å": "-5.59 -0.39 -5.54", "from_the_nearest_atom_with_the_most_spin_Å": 7.39, "neighbours": "4 In at 2.54 to 2.56 Å", "spin_on_each_atom": {"HSE06": 0.016, "DD-PBE0": 0.017, "r²SCAN": 0.018, "PBEsol": 0.017, "PBEsol on the mesh": 0.018}, "spin_in_its_sphere_in_HSE06": {"s": 0.001, "p": 0.009}, "isotropic_a_MHz": {"HSE06": 19.4, "DD-PBE0": 18.8, "r²SCAN": 23.2, "PBEsol": 20.6, "PBEsol on the mesh": 22.2}, "axial_b_MHz": {"HSE06": 5.59, "DD-PBE0": 5.68, "r²SCAN": 5.83, "PBEsol": 5.67, "PBEsol on the mesh": 5.93}, "principal_values_in_HSE06_MHz": [30.6, 14.0, 13.6], "axis_of_b_in_HSE06": "0.66 -0.39 0.65"}, {"nucleus": "¹¹⁵In", "count": 2, "place_Å": "-1.16 -4.90 -4.10", "from_the_nearest_atom_with_the_most_spin_Å": 6.52, "neighbours": "4 P at 2.54 to 2.57 Å", "spin_on_each_atom": {"HSE06": 0.008, "DD-PBE0": 0.008, "r²SCAN": 0.008, "PBEsol": 0.009, "PBEsol on the mesh": 0.009}, "spin_in_its_sphere_in_HSE06": {"s": 0.001, "p": 0.006, "d": 0.003}, "isotropic_a_MHz": {"PBEsol": 22.4, "PBEsol on the mesh": 36.9}, "axial_b_MHz": {"HSE06": 4.3, "DD-PBE0": 4.37, "r²SCAN": 4.52, "PBEsol": 4.42, "PBEsol on the mesh": 4.38}, "principal_values_in_HSE06_MHz": [24.0, 11.5, 10.8], "axis_of_b_in_HSE06": "0.67 0.50 0.55"}, {"nucleus": "¹¹⁵In", "count": 2, "place_Å": "-4.11 -4.86 -1.09", "from_the_nearest_atom_with_the_most_spin_Å": 6.51, "neighbours": "4 P at 2.54 to 2.58 Å", "spin_on_each_atom": {"HSE06": 0.004, "DD-PBE0": 0.005, "r²SCAN": 0.005, "PBEsol": 0.005, "PBEsol on the mesh": 0.005}, "spin_in_its_sphere_in_HSE06": {"s": 0.001, "p": 0.003, "d": 0.002}, "isotropic_a_MHz": {"HSE06": 18.4, "DD-PBE0": 20.4, "r²SCAN": 20.4, "PBEsol": 24.1, "PBEsol on the mesh": 31.0}, "axial_b_MHz": {"HSE06": 2.49, "DD-PBE0": 2.55, "r²SCAN": 2.68, "PBEsol": 2.57, "PBEsol on the mesh": 2.54}, "principal_values_in_HSE06_MHz": [23.4, 16.1, 15.8], "axis_of_b_in_HSE06": "0.51 0.52 0.69"}], "agreement_between_methods": {"about": "Each is against HSE06. The overlap is 1 − Σ|s − s′|/Σ(|s| + |s′|) over all atoms, and is 1 where their spins are the same. The counts and the mean are over the shells above that have a principal value of 5 MHz or more in HSE06, and the mean is of the changes' sizes, in the principal value whose axis lies nearest to that of HSE06's largest.", "DD-PBE0": {"overlap_of_the_atoms'_spins": 0.97, "shells_with_the_same_sign_of_a": "8 of 8", "same_strongest_shell": true, "mean_change_in_the_largest_principal_value_percent": 6}, "r²SCAN": {"overlap_of_the_atoms'_spins": 0.97, "shells_with_the_same_sign_of_a": "8 of 8", "same_strongest_shell": true, "mean_change_in_the_largest_principal_value_percent": 9}, "PBEsol": {"overlap_of_the_atoms'_spins": 0.92, "shells_with_the_same_sign_of_a": "8 of 8", "same_strongest_shell": true, "mean_change_in_the_largest_principal_value_percent": 17}}, "host_crystal": {"space_group": "F-43m", "primitive_cell_Å": ["2.9534 -2.9534 0.0000", "-2.9534 0.0000 -2.9533", "2.9534 2.9534 0.0000"], "supercell_matrix": [[-3, -6, -3], [-3, 0, 3], [-3, 0, -3]], "nearest_image_Å": 17.7}, "run_times": ["a rough start in PBEsol or PBEsol+U, an HSE06 relaxation, and the couplings in HSE06 and then in the three other methods, and in PBEsol on a mesh, in VASP (216 atoms): 10,857 s on 32 vCPUs (AMD EPYC)."]}